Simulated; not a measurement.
{"guest": "Cl", "face": "ZrSi₂(021)", "about": "Cl in place of Zr, from the face inwards. That bears on whether it gathers at the face of a growing film of ZrSi2, or is buried in it. The face was cut from the crystal with a = 3.70, b = 14.79, c = 3.67 Å, with Si outermost.", "method": "Plane-wave PAW DFT in VASP 6.6.1, with its usual datasets at 450 eV. rev-vdW-DF2 made the structures, from the proposals of the learned potential PET-MAD. RPBE, BEEF-vdW and r²SCAN+rVV10 are single points on those, with all lengths scaled to each one's own lattice. The face is an ideal one, in a small cell with no other defect, and energies are electronic unless they say otherwise. The slab is Zr16Si32, 12.2 Å thick with its lowest 16 atoms held, in a cell of 0.61 nm² by 25.7 Å. Its k-mesh is 3×3 for structures and 4×5 shifted for energies, which are extrapolated from a Gaussian smearing of 0.2 eV, and have a dipole correction. The slab's runs have no spin, and each state was tested for a magnet from one start in rev-vdW-DF2. Against rev-vdW-DF2's, lengths are +0.7% in RPBE, +0.0% in BEEF-vdW, -0.2% in r²SCAN+rVV10. The guest is counted from HCl less ½ H2, in the gas, and the atom that it replaces from solid Zr, which needn't be in equilibrium with this compound.", "search": "One Zr atom was replaced in each of 3 of its planes. At each site, PET-MAD relaxed 32 starts up to 1.5 Å off the site, and DFT the lowest one or two that stayed within 2.4 Å of it and left the other atoms on theirs. Any structure in which whole planes of the film had slid was set aside, even if lower, since these values are for the unfaulted film. The guest may be lower between the atoms, on top of the face, or where a neighbour has filled the site, none of which is sought here, and nor is any barrier.", "known_errors": ["Our check against measurements, mostly quoted ones, had only lone atoms in pure metals, with no halogen and only two on a lattice site. It added the interstitials' zero-point energies. For the deepest H's energy against the enthalpy of solution in the bulk, in 14 cases (H), rev-vdW-DF2 was off by a mean 0.11 eV (24% of their mean size), and by 21% in the changes between them, which met our mark. The first figure is 42% in RPBE, 52% in BEEF-vdW and 23% in r²SCAN+rVV10. For the face's state against the deepest, beside the enthalpy of segregation, in 15 cases (C, S, Si and H), rev-vdW-DF2 was off by a mean 0.29 eV (23% of their mean size), and by 56% in the changes between them, which missed our mark. The first figure is 25% in RPBE, 25% in BEEF-vdW and 30% in r²SCAN+rVV10. Those on a lattice site were off by 0.70 eV (50%) and 0.75 eV (79%), against measurements that we had marked beforehand as weak.", "In random samples, the differences between a case's states and tops moved by a mean 0.01 eV (1% of their mean size) and at most 0.10 eV, in 174 cases, with two more k-points each way in rev-vdW-DF2. Lone atoms' formation energies then moved by a mean 0.01 eV (1% of their mean size) and at most 0.14 eV, in 171 cases. The Bader charges' grid wasn't tested.", "Our DFT code, a second code with its own datasets, differed on the energies between states and tops by a mean 0.02 eV (1% of their mean size) and at most 0.14 eV, in 122 cases, and in r²SCAN+rVV10 by a mean 0.02 eV (1% of their mean size) and at most 0.15 eV, in 122 cases. It didn't repeat the formation energies.", "On lattice sites, a larger slab moved those differences in rev-vdW-DF2 by a mean 0.11 eV (13% of their mean size) and at most 0.53 eV, in 18 cases, and the formation energies by a mean 0.09 eV (5% of their mean size) and at most 0.59 eV, in 20 cases.", "Between the atoms, a larger slab moved those differences in rev-vdW-DF2 by a mean 0.08 eV (4% of their mean size) and at most 0.37 eV, in 9 cases, and the formation energies by a mean 0.05 eV (4% of their mean size) and at most 0.20 eV, in 9 cases.", "With three times the starts, on the same potential, 1 of 119 states and 1 of 15 tops were new or over 0.05 eV lower."], "sites": [{"site_under_the_outermost_atoms_Å": 1.1, "the_guest_lies": "beside or over the vacancy, rather than in it", "formation_energy_eV": {"rev-vdW-DF2": 5.53, "RPBE": 6.09, "BEEF-vdW": 5.85, "r²SCAN+rVV10": 6.1, "range": "0.57 eV, 10% of their mean size", "signs": "agree"}, "energy_over_that_at_4.6_Å_eV": {"rev-vdW-DF2": 0.32, "RPBE": 0.33, "BEEF-vdW": 0.24, "r²SCAN+rVV10": 0.34, "range": "0.10 eV, 33% of their mean size", "signs": "agree"}, "in_rev-vdW-DF2": {"move_off_the_site_Å": 1.29, "height_over_the_clean_face's_outermost_atoms_Å": -2.37, "nearest_neighbours_Å": {"Si": [2.13], "Zr": [2.62]}, "bader_charge_e": -0.85, "largest_move_of_a_film_atom_Å": 0.57, "it_and_its_neighbours_Å": "Cl 0.00 0.00 -2.37; Si -1.04 -0.26 -4.21; Zr 1.75 0.35 -4.29"}}, {"site_under_the_outermost_atoms_Å": 4.3, "the_guest_lies": "beside or over the vacancy, rather than in it", "formation_energy_eV": {"rev-vdW-DF2": 5.86, "RPBE": 6.41, "BEEF-vdW": 6.27, "r²SCAN+rVV10": 6.51, "range": "0.65 eV, 10% of their mean size", "signs": "agree"}, "energy_over_that_at_4.6_Å_eV": {"rev-vdW-DF2": 0.66, "RPBE": 0.65, "BEEF-vdW": 0.65, "r²SCAN+rVV10": 0.75, "range": "0.10 eV, 15% of their mean size", "signs": "agree"}, "in_rev-vdW-DF2": {"move_off_the_site_Å": 1.09, "height_over_the_clean_face's_outermost_atoms_Å": -4.68, "nearest_neighbours_Å": {"Si": [2.44, 2.46, 2.5, 2.56]}, "bader_charge_e": -0.79, "largest_move_of_a_film_atom_Å": 0.57, "it_and_its_neighbours_Å": "Cl 0.00 0.00 -4.68; Si -0.65 -2.27 -5.30; Si -0.10 0.06 -7.15; Si -1.54 1.88 -5.28; Si -2.08 -0.40 -3.25"}}, {"site_under_the_outermost_atoms_Å": 4.6, "the_guest_lies": "beside or over the vacancy, rather than in it", "formation_energy_eV": {"rev-vdW-DF2": 5.21, "RPBE": 5.76, "BEEF-vdW": 5.61, "r²SCAN+rVV10": 5.76, "range": "0.55 eV, 10% of their mean size", "signs": "agree"}, "in_rev-vdW-DF2": {"move_off_the_site_Å": 1.02, "height_over_the_clean_face's_outermost_atoms_Å": -3.83, "nearest_neighbours_Å": {"Si": [2.42, 2.42, 2.69, 2.86, 2.93, 2.94]}, "bader_charge_e": -0.75, "largest_move_of_a_film_atom_Å": 0.95, "it_and_its_neighbours_Å": "Cl 0.00 0.00 -3.83; Si 0.79 2.27 -3.57; Si 1.68 -1.73 -3.60; Si 2.09 0.45 -5.46; Si 0.26 0.05 -0.98; Si -2.59 1.24 -3.25; Si -1.80 -2.25 -3.25"}}], "doubts": ["Some of these results are doubtful; see the notes after them."], "notes_on_the_results": {"doubts": ["The state at 1.1 Å isn't the lowest that was found. A structure with the guest over 2.4 Å from the site lies 3.42 eV lower, in rev-vdW-DF2 on the structures' mesh, and such structures weren't sought for themselves."]}, "run_times": ["rev-vdW-DF2 single points on a crystal at several volumes in VASP, 2 runs (2 to 6 atoms): 289 to 877 s each on 16 vCPUs (AMD EPYC, Intel Xeon).", "RPBE single points on a crystal at several volumes in VASP, 2 runs (2 to 6 atoms): 52 to 248 s each on 16 vCPUs (Intel Xeon).", "BEEF-vdW single points on a crystal at several volumes in VASP, 2 runs (2 to 6 atoms): 356 to 932 s each on 16 vCPUs (Intel Xeon).", "r²SCAN+rVV10 single points on a crystal at several volumes in VASP, 2 runs (2 to 6 atoms): 272 to 2,069 s each on 16 vCPUs (AMD EPYC).", "a search with the learned potential PET-MAD, 4 runs (48 atoms): 36 to 49 s each on 16 vCPUs (AMD EPYC).", "rev-vdW-DF2 relaxation of a slab in VASP, with the learned potential PET-MAD choosing the steps, 8 runs (48 atoms): 374 to 1,535 s each on 16 vCPUs (AMD EPYC, Intel Xeon).", "rev-vdW-DF2 single point on a slab in VASP, with Bader's charges by critic2, 5 runs (48 atoms): 427 to 569 s each on 16 vCPUs (AMD EPYC, Intel Xeon).", "RPBE, BEEF-vdW and r²SCAN+rVV10 single points on a slab in VASP, 4 runs (48 atoms): 1,363 to 2,440 s each on 16 vCPUs (AMD EPYC).", "rev-vdW-DF2 test for spin in VASP, 4 runs (48 atoms): 758 to 1,315 s each on 16 vCPUs (AMD EPYC, Intel Xeon).", "rev-vdW-DF2 relaxation of a molecule, and its single points in four functionals, in VASP, 2 runs (2 atoms): 132 to 182 s each on 16 vCPUs (AMD EPYC)."]}